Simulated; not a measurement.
{"formula": "BaCaSe2", "space_group": "P6_3/mmc", "property": "effective masses", "method": {"name": "r²SCAN+rVV10 without spin–orbit coupling or phonons, as the bare bands' conductivity masses, averaged over each edge's carriers at 300 K", "program": "The DFT code and BoltzTraP2 26.3.1", "known_error": "In our tests against HSE06 with spin–orbit coupling, r²SCAN's mean masses were 8% off for the electrons of 12 semiconductors and 13% off for the holes of nine, which were mostly too light."}, "notes": ["A carrier's mass is the harmonic mean over directions.", "The distance to the next band is the least at one k-point, among the states within 0.1 eV of the edge.", "The remaining notes are on the crystal's structure and ground state.", "The gap in r²SCAN+rVV10 is typically 20 to 30% too narrow, by our tests."], "structure": {"cell": {"a": 4.357, "c": 14.788}, "sites": [["Ba", "2c", "1/3", "2/3", 0.25], ["Ca", "2a", 0, 0, 0], ["Se", "4f", "1/3", "2/3", 0.6109]], "relaxed_in": "r²SCAN+rVV10", "starting_structure": "a calculated one from the Alexandria database"}, "values": {"electron_mass_mₑ": 0.55, "electron_masses_by_direction_mₑ": {"in the ab plane": 0.64, "along c": 0.43}, "electron_density_of_states_mass_mₑ": 1.3, "effective_density_of_conduction_states_at_300_K_per_cm3": 3.7e+19, "conduction_bottom_at": "M", "distance_to_the_next_conduction_band_eV": 0.62, "hole_mass_mₑ": 0.5, "hole_masses_by_direction_mₑ": {"in the ab plane": 1.2, "along c": 0.23}, "hole_density_of_states_mass_mₑ": 0.65, "effective_density_of_valence_states_at_300_K_per_cm3": 1.3e+19, "valence_top_at": "Γ", "distance_to_the_next_valence_band_eV": 0.36}, "ground_state": {"method": "r²SCAN+rVV10", "program": "dft", "energy_above_hull_meV_per_atom": 59, "magnetic_order": "none"}, "run_times": {"this_property": ["r²SCAN+rVV10 single point with band energies (8 atoms, 54 k-points, bands at 28 k-points): 11 s on 4 vCPUs (AMD EPYC).", "r²SCAN+rVV10 single point with band energies, 5 runs (8 atoms, 54 k-points): from 9 s (bands at 103 k-points) to 14 s (bands at 320 k-points) on 16 vCPUs (AMD EPYC), summing to 56 s.", "BoltzTraP2, band interpolation and Boltzmann transport (8 atoms, 5 bands, 457 irreducible k-points): 16 s on 4 vCPUs (AMD EPYC).", "Together these used 17 vCPU-minutes."]}}